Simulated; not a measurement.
{"material": "CuPtAsS2", "space_group": "Cmc2_1 (36)", "method": "Plane-wave PAW DFT in our DFT code, on a perfect, fully ordered crystal, which may really be disordered, or stable only at another pressure or temperature. The main method, r²SCAN, relaxed it at 0 K within its space group, and searched its primitive cell for a lower electronic or magnetic state. Its Fermi surface is in r²SCAN, PBEsol, LAK (the meta-GGA of Lebeda, Aschebrock and Kümmel), HSE06 and r²SCAN with spin–orbit coupling, all from that structure and any moments, with no further search. Spin–orbit coupling is left out unless it's named. The interpolated bands were cut into sheets at a row of energies, for a thermal mean at 295 K, and Chambers's formula was summed over the electrons' semiclassical orbits on them, without magnetic breakdown. Except in any section on phonons, the scattering isn't calculated. Every state is assumed to have either the same mean free path λ or the same relaxation time, whose size then cancels from the weak-field Hall coefficient.", "definitions": "The Hall tensor R is that of E = (R B) × J, and is negative for electrons. Its mean is a third of its trace. The Hall density is 1/|eR|, from that mean, and counts the carriers only for a single round pocket. ρλ is the resistivity times an equal path, and its mean is that of the mean conductivity. The Hall mobility is the size of the mean R over the mean resistivity, so in an anisotropic metal it mixes directions. It's left out where the anisotropy is extreme, or puts it above the mobility for every choice of axes. The ballistic conductance is per area of the named plane. x lies along a, y in the plane of a and b, and z at right angles to both.", "tests": "Our tests, as shares of a Hall tensor's largest component (or of 0.5e-10 m³/C, if that is more), for assumed scattering: in the main method, finer meshes and sheets moved about 4,000 metals' tensors at 0 K by a median 0.3%, about one in 100 by over 10%, and the worst by 56%. Our own sum over the triangles stands in for the orbits where the usual sheets failed, where ρλ differs over tenfold between directions, or where the tensors at 0 and 295 K lie very far apart. In PBEsol, VASP with BoltzTraP2 repeated 131 cells of up to 8 atoms within a median 2.5% for equal paths and 5% for equal times, though a tenth were over about 20% off, and the worst 73%. The finer settings moved the mean transverse magnetoresistance at 100 T nm by a median 0.3% of itself and up to 20%, where it's over 0.001%. HSE06's k-mesh is twice as coarse as the others', and neither it nor the phonons' meshes were tested.", "lab_check": "Our Hall coefficients missed their lab check, which was fixed beforehand for equal paths. In 15 nonmagnetic compounds at room temperature, two of them silicides and none an aluminide, the main method's differed from the measured ones by a median 59%, with one sign wrong, and 5 of 14 elements' signs were wrong too. For equal times the compounds' differed by 57%, with no sign wrong. With the phonons' own scattering they differed by 39%, with no sign wrong, in the 14 that gave a value. Most of the measurements are of films or were read off figures, and three doubtful ones were left out. Other studies of three of our worst misses, which we looked for only afterwards, differ from those used by up to tenfold and lie nearer to ours, so these figures may overstate our errors up to twofold.", "doubts": ["Some of these results are doubtful; see the notes after them."], "with_the_phonons'_scattering": "Its phonons weren't calculated, so its stability is unchecked too.", "Hall_coefficient_at_295_K_for_assumed_scattering_1e-10_m3_C": {"r²SCAN": {"equal_mean_free_paths": {"field along a": -483.0, "field along b": -212.0, "field along c": -119.0, "mean": -271.0}, "equal_relaxation_times": {"field along a": -491.0, "field along b": -202.0, "field along c": -115.0, "mean": -269.0}}, "PBEsol": {"equal_mean_free_paths": {"field along a": -184.0, "field along b": -85.4, "field along c": -49.5, "mean": -106.0}, "equal_relaxation_times": {"field along a": -184.0, "field along b": -76.1, "field along c": -47.2, "mean": -102.0}}, "r²SCAN with spin–orbit coupling": {"equal_mean_free_paths": {"field along a": -464.0, "field along b": -166.0, "field along c": -94.5, "mean": -242.0}, "equal_relaxation_times": {"field along a": -519.0, "field along b": -213.0, "field along c": -147.0, "mean": -293.0}}}, "no_result": {"LAK": "It has a gap, or at least no Fermi surface that could be resolved at 0 K.", "HSE06": "It has a gap, or at least no Fermi surface that could be resolved at 0 K."}, "its_mean_for_equal_paths": {"sign": "All 3 methods with a value have it negative, though they share that assumption.", "range_across_methods_1e-10_m3_C": 165.0, "as_percent_of_their_mean_size": 80.0}, "from_that_mean": {"r²SCAN": {"sign": "as of electrons", "Hall_density_1e22_per_cm3": 0.023, "Hall_density_per_atom": 0.00403, "Hall_mobility_for_each_nm_of_path_cm2_V_s": 6.73}, "PBEsol": {"sign": "as of electrons", "Hall_density_1e22_per_cm3": 0.0586, "Hall_density_per_atom": 0.0103, "Hall_mobility_for_each_nm_of_path_cm2_V_s": 5.66}, "r²SCAN with spin–orbit coupling": {"sign": "as of electrons", "Hall_density_1e22_per_cm3": 0.0258, "Hall_density_per_atom": 0.00452, "Hall_mobility_for_each_nm_of_path_cm2_V_s": 4.95}}, "by_band_in_r²SCAN_for_equal_paths": {"about": "The bands near the Fermi level, upwards in energy, but for those with next to no part. Two that a screw axis sticks together on a face of the zone count as one.", "bands": [{"percent_of_the_conductivity": 41.9, "part_of_the_mean_Hall_coefficient_1e-10_m3_C": 217.0}, {"percent_of_the_conductivity": 58.1, "part_of_the_mean_Hall_coefficient_1e-10_m3_C": -488.0}]}, "magnetoresistance": {"about": "The rise of the resistivity in a field, in % and to no finer than 0.001, for equal paths. It depends only on the field times the path. A mean is over fields and currents along x, y and z. These values have no lab check.", "transverse_mean": {"r²SCAN": {"100 T nm": 3.1, "1000 T nm": 220.0}, "PBEsol": {"100 T nm": 1.8, "1000 T nm": 140.0}, "r²SCAN with spin–orbit coupling": {"100 T nm": 3.2, "1000 T nm": 220.0}}, "longitudinal_mean": {"r²SCAN": {"100 T nm": 0.053, "1000 T nm": 0.62}, "PBEsol": {"100 T nm": 0.061, "1000 T nm": 1.1}, "r²SCAN with spin–orbit coupling": {"100 T nm": 0.072, "1000 T nm": 0.91}}, "in_r²SCAN_at_100_T_nm": {"field along x": {"current along x": 0.026, "current along y": 2.3, "current along z": 2.5}, "field along y": {"current along x": 3.5, "current along y": 0.077, "current along z": 4.0}, "field along z": {"current along x": 3.0, "current along y": 3.3, "current along z": 0.057}}}, "Fermi_surface": {"r²SCAN": {"rho_lambda_1e-16_ohm_m2": {"along a": 322.0, "along b": 515.0, "along c": 416.0, "mean": 403.0}, "mean_speed_1e5_m_s": 2.56, "ballistic_conductance_1e15_S_m2": {"(001)": 0.0182, "(100)": 0.0212, "(010)": 0.0156, "(110)": 0.021, "(101)": 0.0205, "(011)": 0.0179, "(111)": 0.0204}}, "PBEsol": {"rho_lambda_1e-16_ohm_m2": {"along a": 149.0, "along b": 247.0, "along c": 193.0, "mean": 188.0}, "mean_speed_1e5_m_s": 3.15, "ballistic_conductance_1e15_S_m2": {"(001)": 0.0392, "(100)": 0.0455, "(010)": 0.0324, "(110)": 0.0452, "(101)": 0.044, "(011)": 0.0386, "(111)": 0.0438}}, "r²SCAN with spin–orbit coupling": {"rho_lambda_1e-16_ohm_m2": {"along a": 377.0, "along b": 622.0, "along c": 528.0, "mean": 488.0}, "mean_speed_1e5_m_s": 2.54, "ballistic_conductance_1e15_S_m2": {"(001)": 0.0146, "(100)": 0.0179, "(010)": 0.0129, "(110)": 0.0178, "(101)": 0.0171, "(011)": 0.0145, "(111)": 0.017}}}, "at_0_K": {"Hall_coefficient_1e-10_m3_C": {"r²SCAN": {"equal_mean_free_paths": {"field along a": -630.0, "field along b": -305.0, "field along c": -195.0, "mean": -376.0}, "equal_relaxation_times": {"field along a": -679.0, "field along b": -293.0, "field along c": -173.0, "mean": -382.0}}, "PBEsol": {"equal_mean_free_paths": {"field along a": -198.0, "field along b": -92.7, "field along c": -55.2, "mean": -115.0}, "equal_relaxation_times": {"field along a": -206.0, "field along b": -86.1, "field along c": -51.5, "mean": -115.0}}, "LAK": "It has a gap, or at least no Fermi surface that could be resolved at 0 K.", "HSE06": "It has a gap, or at least no Fermi surface that could be resolved at 0 K.", "r²SCAN with spin–orbit coupling": {"equal_mean_free_paths": {"field along a": -525.0, "field along b": -159.0, "field along c": -42.8, "mean": -242.0}, "equal_relaxation_times": {"field along a": -752.0, "field along b": -332.0, "field along c": -219.0, "mean": -435.0}}}, "largest_change_of_a_component_with_finer_meshes_and_sheets_in_r²SCAN": {"equal_mean_free_paths": {"1e-10_m3_C": 0.15, "percent_of_the_largest_component": 0.0}, "equal_relaxation_times": {"1e-10_m3_C": 0.31, "percent_of_the_largest_component": 0.0}}}, "copper_calculated_likewise": {"Hall_coefficient_at_295_K_1e-10_m3_C": {"with_the_phonons'_scattering": {"r²SCAN": -0.399, "PBEsol": -0.389, "RPBE": -0.477}, "equal_mean_free_paths": {"r²SCAN": -0.357, "PBEsol": -0.358, "LAK": -0.35, "HSE06": -0.375}, "equal_relaxation_times": {"r²SCAN": -0.452, "PBEsol": -0.453, "LAK": -0.444, "HSE06": -0.472}}, "transverse_magnetoresistance_at_100_T_nm_percent": {"r²SCAN": 0.027, "PBEsol": 0.027, "LAK": 0.027, "HSE06": 0.028}}, "structure_in_r²SCAN": {"conventional_cell": {"lengths_A": [3.7669, 15.8255, 5.8714], "angles_deg": [90.0, 90.0, 90.0]}, "primitive_vectors_A": [[1.8835, -7.9127, 0.0], [1.8835, 7.9127, 0.0], [0.0, 0.0, 5.8714]], "fractional_sites": [["Cu", 0.9484, 0.0516, 0.9999], ["Cu", 0.0516, 0.9484, 0.4999], ["Pt", 0.6763, 0.3237, 0.987], ["Pt", 0.3237, 0.6763, 0.487], ["As", 0.7328, 0.2672, 0.5965], ["As", 0.2672, 0.7328, 0.0965], ["S", 0.9179, 0.0821, 0.3752], ["S", 0.0821, 0.9179, 0.8752], ["S", 0.6169, 0.3831, 0.3662], ["S", 0.3831, 0.6169, 0.8662]]}, "notes_on_the_results": {"doubts": ["In r²SCAN, PBEsol and r²SCAN with spin–orbit coupling its Fermi surface is small, so a slight shift of its bands or slight doping could change these values greatly.", "It has a gap, or nearly one, in LAK and HSE06, so it may be no metal. A hybrid's coarse mesh can open a false gap."]}, "run_times": ["r²SCAN relaxation of the crystal, with a search for lower electronic states, in our DFT code (10 atoms): 1,223 s on 32 vCPUs (Intel Xeon).", "r²SCAN Fermi sheets at 295 K, with their orbits in a magnetic field, in our DFT code (10 atoms): 127 s on 16 vCPUs (AMD EPYC).", "r²SCAN Fermi sheets at 0 K, with their orbits in a magnetic field, in our DFT code, 2 runs (10 atoms): 45 to 623 s each on 16 vCPUs (AMD EPYC, Intel Xeon).", "PBEsol Fermi sheets at 295 K, with their orbits in a magnetic field, in our DFT code (10 atoms): 298 s on 16 vCPUs (Intel Xeon).", "PBEsol Fermi sheets at 0 K, with their orbits in a magnetic field, in our DFT code (10 atoms): 28 s on 16 vCPUs (AMD EPYC).", "LAK Fermi sheets at 295 K, with their orbits in a magnetic field, in our DFT code (10 atoms): 136 s on 16 vCPUs (Intel Xeon).", "LAK Fermi sheets at 0 K, with their orbits in a magnetic field, in our DFT code (10 atoms): 53 s on 16 vCPUs (AMD EPYC).", "HSE06 Fermi sheets at 295 K, with their orbits in a magnetic field, in our DFT code (10 atoms): 1,020 s on 16 vCPUs (Intel Xeon).", "HSE06 Fermi sheets at 0 K, with their orbits in a magnetic field, in our DFT code (10 atoms): 720 s on 16 vCPUs (Intel Xeon Platinum 8488C).", "r²SCAN with spin–orbit coupling Fermi sheets at 295 K, with their orbits in a magnetic field, in our DFT code (10 atoms): 357 s on 16 vCPUs (AMD EPYC).", "r²SCAN with spin–orbit coupling Fermi sheets at 0 K, with their orbits in a magnetic field, in our DFT code (10 atoms): 352 s on 16 vCPUs (AMD EPYC)."]}